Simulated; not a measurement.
{"material": "amorphous Hf₀.₉Ca₀.₁O₁.₁₆N₀.₅ on 4H-SiC", "family": "amorphous insulators on GaN and silicon carbide", "design": {"channel": "4H-SiC", "host": "Hf", "guest": "Ca", "share": 0.1, "nitrogen": 0.3}, "what": "one periodic stack of partly crystallised Hf₀.₉Ca₀.₁O₁.₁₆N₀.₅ and 4H-SiC(0001), with two interfaces", "formula": "Ca4Hf34C120H24N22O51Si120", "method": "Quenched from the melt with the learned potential PET-MAD, and partly relaxed in r²SCAN with the channel's inner planes held. The barriers use this stack's line-up, HSE06 edges for the channel, and dielectric-dependent PBE0 edges for the vibrating glass. The channel is two mirrored halves, whose backs are capped with hydrogen and face each other across a gap.", "check_against_measurements": {"summary": "Barriers for holes were compared with 18 photoemission values from three groups, mostly of simple oxides on GaN. A change of insulator within one group's values was 0.63 eV off, against 1.03 eV for predicting no change, but among the metal oxides alone it was hardly better than predicting no change. Barriers for electrons failed the same check (1.6 eV off, no better than no change), and oxynitrides, the interface's own dipole and the other properties are unchecked.", "properties": {"barrier for holes": {"bar": "missed, with an error in a change of 0.63 eV, where 0.5 was allowed and predicting no change gives 1.03", "least_change_taken_as_resolved": "0.65 eV"}}, "failed": {"barrier for electrons": "an error in a change of 1.63 eV, against a bar of 0.50 and 1.60 for predicting no change"}}, "known_limit": "Against 12 measured cases on GaN and SiC, ten of this method's conduction edges were within about 0.8 eV, as often high as low. MgO's was about 3 eV too low, and that of an oxide of Al and Ti 1.5 eV too high. So a change in the barrier for electrons between insulators was no better than predicting none.", "caveats": ["By our own rule, a cell is partly crystallised if its cations' strongest Bragg peak is over half a perfect crystal's. Glassy ones have 0.15 to 0.4 of it, and some lie between.", "The hybrid's gaps of these glasses can miss those of real films by about 2 eV either way. Silica's is 9.9 eV against a measured 8.9 (Afanas'ev and Stesmans, 2000), and MgO's barriers on GaN are 2.3 eV for holes and 0.1 for electrons, against a measured 1.2 and 2.8 (Supardan and colleagues, 2019)."], "against_photoemission": "This very pair wasn't compared. In the check's HfO₂ on 4H-SiC, the insulator's conduction edge over the channel's valence edge is 0.23 eV above one group's measured value, and the barrier for holes is 0.57 eV above one group's measured value. Nitrogen moves the valence edge, and this design may miss by another amount.", "quench_ps": 13.8, "partly_crystallised": true, "strongest_bragg_peak_of_the_cations": 0.663, "barriers_ev": {"electrons": 0.338, "holes": 0.763}, "r2scan_gap_at_one_k_point_ev": 0.683, "largest_force_left_ev_angstrom": 0.039, "structure_from_learned_potential": {"lattice_angstrom": [[9.228, 5.328, 0.0], [-9.228, 5.328, 0.0], [0.0, 0.0, 43.814]], "sites_fractional": [["Si", 0.9962, 0.4976, 0.6278], ["Si", 0.1657, 0.8373, 0.6283], ["Si", 0.9922, 0.9932, 0.6253], ["Si", 0.1671, 0.3324, 0.625], ["Si", 0.3316, 0.6694, 0.6272], ["Si", 0.3357, 0.1706, 0.624], ["Si", 0.501, 0.5017, 0.6261], ["Si", 0.6659, 0.8353, 0.6264], ["Si", 0.5004, 0.0055, 0.6272], ["Si", 0.6694, 0.3375, 0.6241], ["Si", 0.8353, 0.6674, 0.6255], ["Si", 0.8318, 0.1642, 0.6239], ["C", 0.1637, 0.666, 0.6135], ["C", 0.334, 0.002, 0.6115], ["C", 0.1635, 0.1632, 0.6116], ["C", 0.3342, 0.5031, 0.6118], ["C", 0.4987, 0.8356, 0.6129], ["C", 0.5025, 0.3373, 0.6105], ["C", 0.6677, 0.669, 0.6122], ["C", 0.8301, 0.9982, 0.6103], ["C", 0.6667, 0.1687, 0.6111], ["C", 0.8356, 0.502, 0.6112], ["C", 0.9993, 0.8323, 0.611], ["C", 0.9992, 0.3339, 0.6116], ["Si", 0.1659, 0.6662, 0.5692], ["Si", 0.3333, 0.9999, 0.5684], ["Si", 0.1657, 0.1655, 0.5681], ["Si", 0.3336, 0.5011, 0.5684], ["Si", 0.4994, 0.8336, 0.5687], ["Si", 0.5005, 0.3342, 0.5676], ["Si", 0.6668, 0.6673, 0.5684], ["Si", 0.8326, 0.9993, 0.5676], ["Si", 0.6661, 0.1666, 0.5679], ["Si", 0.8344, 0.5007, 0.568], ["Si", 0.0002, 0.8331, 0.5682], ["Si", 0.0, 0.3341, 0.5682], ["C", 0.1667, 0.5, 0.5538], ["C", 0.3333, 0.8333, 0.5538], ["C", 0.1667, 1.0, 0.5538], ["C", 0.3333, 0.3333, 0.5538], ["C", 0.5, 0.6667, 0.5538], ["C", 0.5, 0.1667, 0.5538], ["C", 0.6667, 0.5, 0.5538], ["C", 0.8333, 0.8333, 0.5538], ["C", 0.6667, 1.0, 0.5538], ["C", 0.8333, 0.3333, 0.5538], ["C", 0.0, 0.6667, 0.5538], ["C", 0.0, 0.1667, 0.5538], ["Si", 0.1667, 0.5, 0.5105], ["Si", 0.3333, 0.8333, 0.5105], ["Si", 0.1667, 1.0, 0.5105], ["Si", 0.3333, 0.3333, 0.5105], ["Si", 0.5, 0.6667, 0.5105], ["Si", 0.5, 0.1667, 0.5105], ["Si", 0.6667, 0.5, 0.5105], ["Si", 0.8333, 0.8333, 0.5105], ["Si", 0.6667, 1.0, 0.5105], ["Si", 0.8333, 0.3333, 0.5105], ["Si", 0.0, 0.6667, 0.5105], ["Si", 0.0, 0.1667, 0.5105], ["C", 0.1667, 0.6667, 0.4961], ["C", 0.3333, 0.0, 0.4961], ["C", 0.1667, 0.1667, 0.4961], ["C", 0.3333, 0.5, 0.4961], ["C", 0.5, 0.8333, 0.4961], ["C", 0.5, 0.3333, 0.4961], ["C", 0.6667, 0.6667, 0.4961], ["C", 0.8333, 0.0, 0.4961], ["C", 0.6667, 0.1667, 0.4961], ["C", 0.8333, 0.5, 0.4961], ["C", 0.0, 0.8333, 0.4961], ["C", 0.0, 0.3333, 0.4961], ["Si", 0.1667, 0.6667, 0.4531], ["Si", 0.3333, 0.0, 0.4531], ["Si", 0.1667, 0.1667, 0.4531], ["Si", 0.3333, 0.5, 0.4531], ["Si", 0.5, 0.8333, 0.4531], ["Si", 0.5, 0.3333, 0.4531], ["Si", 0.6667, 0.6667, 0.4531], ["Si", 0.8333, 0.0, 0.4531], ["Si", 0.6667, 0.1667, 0.4531], ["Si", 0.8333, 0.5, 0.4531], ["Si", 0.0, 0.8333, 0.4531], ["Si", 0.0, 0.3333, 0.4531], ["C", 1.0, 0.5, 0.4388], ["C", 0.1667, 0.8333, 0.4388], ["C", 0.0, 0.0, 0.4388], ["C", 0.1667, 0.3333, 0.4388], ["C", 0.3333, 0.6667, 0.4388], ["C", 0.3333, 0.1667, 0.4388], ["C", 0.5, 0.5, 0.4388], ["C", 0.6667, 0.8333, 0.4388], ["C", 0.5, 1.0, 0.4388], ["C", 0.6667, 0.3333, 0.4388], ["C", 0.8333, 0.6667, 0.4388], ["C", 0.8333, 0.1667, 0.4388], ["Si", 1.0, 0.5, 0.3956], ["Si", 0.1667, 0.8333, 0.3956], ["Si", 0.0, 0.0, 0.3956], ["Si", 0.1667, 0.3333, 0.3956], ["Si", 0.3333, 0.6667, 0.3956], ["Si", 0.3333, 0.1667, 0.3956], ["Si", 0.5, 0.5, 0.3956], ["Si", 0.6667, 0.8333, 0.3956], ["Si", 0.5, 1.0, 0.3956], ["Si", 0.6667, 0.3333, 0.3956], ["Si", 0.8333, 0.6667, 0.3956], ["Si", 0.8333, 0.1667, 0.3956], ["C", 0.1667, 0.6667, 0.3812], ["C", 0.3333, 0.0, 0.3812], ["C", 0.1667, 0.1667, 0.3812], ["C", 0.3333, 0.5, 0.3812], ["C", 0.5, 0.8333, 0.3812], ["C", 0.5, 0.3333, 0.3812], ["C", 0.6667, 0.6667, 0.3812], ["C", 0.8333, 0.0, 0.3812], ["C", 0.6667, 0.1667, 0.3812], ["C", 0.8333, 0.5, 0.3812], ["C", 0.0, 0.8333, 0.3812], ["C", 0.0, 0.3333, 0.3812], ["H", 0.1667, 0.6667, 0.3568], ["H", 0.3333, 0.0, 0.3568], ["H", 0.1667, 0.1667, 0.3568], ["H", 0.3333, 0.5, 0.3568], ["H", 0.5, 0.8333, 0.3568], ["H", 0.5, 0.3333, 0.3568], ["H", 0.6667, 0.6667, 0.3568], ["H", 0.8333, 0.0, 0.3568], ["H", 0.6667, 0.1667, 0.3568], ["H", 0.8333, 0.5, 0.3568], ["H", 0.0, 0.8333, 0.3568], ["H", 0.0, 0.3333, 0.3568], ["Si", 0.0034, 0.5047, 0.0026], ["Si", 0.1657, 0.8422, 0.9992], ["Si", 0.0005, 0.0036, 0.9982], ["Si", 0.163, 0.3338, 0.001], ["Si", 0.3335, 0.6707, 0.0007], ["Si", 0.3375, 0.1726, 0.998], ["Si", 0.5032, 0.5028, 0.0032], ["Si", 0.6695, 0.8385, 0.9994], ["Si", 0.4996, 0.0032, 0.9977], ["Si", 0.673, 0.338, 1.0], ["Si", 0.8361, 0.6683, 0.001], ["Si", 0.8316, 0.1672, 0.0006], ["C", 0.1692, 0.6738, 0.0149], ["C", 0.3358, 0.0055, 0.0139], ["C", 0.1686, 0.1692, 0.0137], ["C", 0.3328, 0.5018, 0.0144], ["C", 0.5022, 0.8372, 0.0136], ["C", 0.5045, 0.3361, 0.0143], ["C", 0.6693, 0.6716, 0.0144], ["C", 0.8345, 0.0024, 0.0145], ["C", 0.6657, 0.1684, 0.014], ["C", 0.8346, 0.5026, 0.0155], ["C", 0.9987, 0.837, 0.0146], ["C", 0.9984, 0.3341, 0.0155], ["Si", 0.1675, 0.6687, 0.0576], ["Si", 0.3339, 0.0011, 0.0568], ["Si", 0.1668, 0.1662, 0.0569], ["Si", 0.3333, 0.5001, 0.0578], ["Si", 0.5005, 0.8348, 0.057], ["Si", 0.5006, 0.3332, 0.0576], ["Si", 0.6672, 0.6678, 0.0577], ["Si", 0.8337, 0.0003, 0.0573], ["Si", 0.6659, 0.1666, 0.0571], ["Si", 0.8333, 0.5003, 0.058], ["Si", 0.0002, 0.8344, 0.0573], ["Si", 0.9994, 0.3328, 0.058], ["C", 0.1667, 0.5, 0.0717], ["C", 0.3333, 0.8333, 0.0717], ["C", 0.1667, 1.0, 0.0717], ["C", 0.3333, 0.3333, 0.0717], ["C", 0.5, 0.6667, 0.0717], ["C", 0.5, 0.1667, 0.0717], ["C", 0.6667, 0.5, 0.0717], ["C", 0.8333, 0.8333, 0.0717], ["C", 0.6667, 1.0, 0.0717], ["C", 0.8333, 0.3333, 0.0717], ["C", 0.0, 0.6667, 0.0717], ["C", 0.0, 0.1667, 0.0717], ["Si", 0.1667, 0.5, 0.1149], ["Si", 0.3333, 0.8333, 0.1149], ["Si", 0.1667, 1.0, 0.1149], ["Si", 0.3333, 0.3333, 0.1149], ["Si", 0.5, 0.6667, 0.1149], ["Si", 0.5, 0.1667, 0.1149], ["Si", 0.6667, 0.5, 0.1149], ["Si", 0.8333, 0.8333, 0.1149], ["Si", 0.6667, 1.0, 0.1149], ["Si", 0.8333, 0.3333, 0.1149], ["Si", 0.0, 0.6667, 0.1149], ["Si", 0.0, 0.1667, 0.1149], ["C", 0.1667, 0.6667, 0.1293], ["C", 0.3333, 0.0, 0.1293], ["C", 0.1667, 0.1667, 0.1293], ["C", 0.3333, 0.5, 0.1293], ["C", 0.5, 0.8333, 0.1293], ["C", 0.5, 0.3333, 0.1293], ["C", 0.6667, 0.6667, 0.1293], ["C", 0.8333, 0.0, 0.1293], ["C", 0.6667, 0.1667, 0.1293], ["C", 0.8333, 0.5, 0.1293], ["C", 0.0, 0.8333, 0.1293], ["C", 0.0, 0.3333, 0.1293], ["Si", 0.1667, 0.6667, 0.1724], ["Si", 0.3333, 0.0, 0.1724], ["Si", 0.1667, 0.1667, 0.1724], ["Si", 0.3333, 0.5, 0.1724], ["Si", 0.5, 0.8333, 0.1724], ["Si", 0.5, 0.3333, 0.1724], ["Si", 0.6667, 0.6667, 0.1724], ["Si", 0.8333, 0.0, 0.1724], ["Si", 0.6667, 0.1667, 0.1724], ["Si", 0.8333, 0.5, 0.1724], ["Si", 0.0, 0.8333, 0.1724], ["Si", 0.0, 0.3333, 0.1724], ["C", 1.0, 0.5, 0.1866], ["C", 0.1667, 0.8333, 0.1866], ["C", 0.0, 0.0, 0.1866], ["C", 0.1667, 0.3333, 0.1866], ["C", 0.3333, 0.6667, 0.1866], ["C", 0.3333, 0.1667, 0.1866], ["C", 0.5, 0.5, 0.1866], ["C", 0.6667, 0.8333, 0.1866], ["C", 0.5, 1.0, 0.1866], ["C", 0.6667, 0.3333, 0.1866], ["C", 0.8333, 0.6667, 0.1866], ["C", 0.8333, 0.1667, 0.1866], ["Si", 1.0, 0.5, 0.2299], ["Si", 0.1667, 0.8333, 0.2299], ["Si", 0.0, 0.0, 0.2299], ["Si", 0.1667, 0.3333, 0.2299], ["Si", 0.3333, 0.6667, 0.2299], ["Si", 0.3333, 0.1667, 0.2299], ["Si", 0.5, 0.5, 0.2299], ["Si", 0.6667, 0.8333, 0.2299], ["Si", 0.5, 1.0, 0.2299], ["Si", 0.6667, 0.3333, 0.2299], ["Si", 0.8333, 0.6667, 0.2299], ["Si", 0.8333, 0.1667, 0.2299], ["C", 0.1667, 0.6667, 0.2443], ["C", 0.3333, 0.0, 0.2443], ["C", 0.1667, 0.1667, 0.2443], ["C", 0.3333, 0.5, 0.2443], ["C", 0.5, 0.8333, 0.2443], ["C", 0.5, 0.3333, 0.2443], ["C", 0.6667, 0.6667, 0.2443], ["C", 0.8333, 0.0, 0.2443], ["C", 0.6667, 0.1667, 0.2443], ["C", 0.8333, 0.5, 0.2443], ["C", 0.0, 0.8333, 0.2443], ["C", 0.0, 0.3333, 0.2443], ["H", 0.1667, 0.6667, 0.2687], ["H", 0.3333, 0.0, 0.2687], ["H", 0.1667, 0.1667, 0.2687], ["H", 0.3333, 0.5, 0.2687], ["H", 0.5, 0.8333, 0.2687], ["H", 0.5, 0.3333, 0.2687], ["H", 0.6667, 0.6667, 0.2687], ["H", 0.8333, 0.0, 0.2687], ["H", 0.6667, 0.1667, 0.2687], ["H", 0.8333, 0.5, 0.2687], ["H", 0.0, 0.8333, 0.2687], ["H", 0.0, 0.3333, 0.2687], ["Hf", 0.6274, 0.9586, 0.927], ["Hf", 0.2804, 0.2902, 0.8684], ["O", 0.6755, 0.3477, 0.6623], ["O", 0.0204, 0.1508, 0.7151], ["Hf", 0.8884, 0.5029, 0.9309], ["O", 0.4972, 0.5021, 0.6635], ["O", 0.7288, 0.6192, 0.7159], ["O", 0.7372, 0.4502, 0.8446], ["Hf", 0.3873, 0.0511, 0.8656], ["Hf", 0.3191, 0.8515, 0.6938], ["Hf", 0.6895, 0.5621, 0.879], ["O", 0.5907, 0.1513, 0.8464], ["Hf", 0.524, 0.7858, 0.7533], ["Ca", 0.4525, 0.0631, 0.7584], ["Hf", 0.8041, 0.3222, 0.7534], ["N", 0.9984, 0.0066, 0.9592], ["N", 0.924, 0.5309, 0.7396], ["O", 0.3009, 0.4886, 0.8935], ["Hf", 0.5021, 0.1953, 0.6888], ["O", 0.4694, 0.6169, 0.724], ["O", 0.7967, 0.2093, 0.7163], ["O", 0.679, 0.8407, 0.9616], ["O", 0.8748, 0.6547, 0.9069], ["N", 0.946, 0.3575, 0.9072], ["Hf", 0.0583, 0.7882, 0.7552], ["O", 0.121, 0.6448, 0.9105], ["N", 0.4951, 0.4162, 0.7869], ["N", 0.6431, 0.6959, 0.9058], ["O", 0.9802, 0.4736, 0.851], ["N", 0.5026, 0.0029, 0.9582], ["O", 0.6857, 0.3455, 0.962], ["O", 0.6306, 0.1245, 0.9037], ["Hf", 0.8375, 0.8069, 0.9321], ["O", 0.8299, 0.1542, 0.6615], ["O", 0.3436, 0.3358, 0.7241], ["O", 0.856, 0.1832, 0.8482], ["N", 0.5112, 0.0202, 0.6671], ["N", 0.3545, 0.1891, 0.9592], ["O", 0.9976, 0.9211, 0.9005], ["Hf", 0.1735, 0.0273, 0.8144], ["O", 0.2253, 0.9642, 0.7744], ["Hf", 0.5473, 0.4826, 0.7416], ["Hf", 0.0122, 0.2192, 0.8138], ["Hf", 0.1484, 0.2739, 0.7455], ["N", 0.9966, 0.332, 0.7749], ["N", 0.3286, 0.6153, 0.7807], ["O", 0.6898, 0.3887, 0.9042], ["Hf", 0.0002, 0.3087, 0.6883], ["N", 0.1732, 0.8491, 0.6663], ["O", 0.3351, 0.6742, 0.6665], ["O", 0.3995, 0.2182, 0.8953], ["Hf", 0.5233, 0.1991, 0.9318], ["O", 0.3116, 0.9693, 0.9089], ["N", 0.4968, 0.9143, 0.7933], ["Hf", 0.2831, 0.8001, 0.9359], ["N", 0.2302, 0.8911, 0.8395], ["O", 0.646, 0.6933, 0.769], ["O", 0.7326, 0.8904, 0.7234], ["Hf", 0.4979, 0.694, 0.8728], ["Hf", 0.7909, 0.3056, 0.8708], ["Ca", 0.1587, 0.0589, 0.6911], ["Hf", 0.8059, 0.4997, 0.6968], ["O", 0.817, 0.7565, 0.8501], ["N", 0.0767, 0.1019, 0.8478], ["O", 0.3075, 0.672, 0.8507], ["O", 0.6515, 0.9137, 0.8646], ["N", 0.6253, 0.3387, 0.7248], ["O", 0.6728, 0.8442, 0.6647], ["Hf", 0.564, 0.3223, 0.8178], ["N", 0.8272, 0.9988, 0.8078], ["N", 0.169, 0.3339, 0.6638], ["N", 0.1654, 0.8615, 0.961], ["O", 0.9698, 0.4744, 0.6666], ["O", 0.9934, 0.8676, 0.7224], ["Hf", 0.7668, 0.7915, 0.8046], ["O", 0.8333, 0.6594, 0.6636], ["O", 0.8281, 0.1611, 0.9633], ["O", 0.207, 0.7482, 0.7339], ["Hf", 0.8865, 0.9675, 0.8683], ["N", 0.4892, 0.4838, 0.8563], ["Hf", 0.405, 0.5168, 0.8112], ["O", 0.5613, 0.7172, 0.8255], ["Hf", 0.3383, 0.5013, 0.6886], ["O", 0.8361, 0.0252, 0.9109], ["O", 0.1538, 0.3407, 0.9638], ["O", 0.658, 0.2454, 0.7881], ["Hf", 0.1373, 0.52, 0.8797], ["O", 0.9634, 0.9669, 0.6623], ["Hf", 0.9912, 0.215, 0.9326], ["Hf", 0.6736, 0.0054, 0.6953], ["O", 0.8307, 0.6584, 0.9636], ["O", 0.3535, 0.1933, 0.6614], ["Hf", 0.6569, 0.0127, 0.825], ["O", 0.4479, 0.8003, 0.9081], ["N", 0.1587, 0.4459, 0.7197], ["O", 0.139, 0.172, 0.786], ["O", 0.0026, 0.508, 0.9662], ["Ca", 0.3724, 0.491, 0.9407], ["Hf", 0.8233, 0.8148, 0.6943], ["Hf", 0.3019, 0.77, 0.8112], ["O", 0.1576, 0.2132, 0.9097], ["Ca", 0.979, 0.6726, 0.8344], ["O", 0.3314, 0.6669, 0.9635], ["Hf", 0.1324, 0.5485, 0.7564], ["Hf", 0.176, 0.0394, 0.9319], ["N", 0.3595, 0.1875, 0.8352], ["O", 0.102, 0.6683, 0.7916], ["N", 0.5086, 0.9274, 0.7254], ["O", 0.961, 0.8119, 0.7953], ["O", 0.2065, 0.3843, 0.8342], ["O", 0.3405, 0.0442, 0.7136]]}, "structure_after_r2scan": {"lattice_angstrom": [[9.228, 5.328, 0.0], [-9.228, 5.328, 0.0], [0.0, 0.0, 43.814]], "sites_fractional": [["Si", 0.9951, 0.4951, 0.6275], ["Si", 0.1662, 0.8352, 0.6277], ["Si", 0.9922, 0.9912, 0.625], ["Si", 0.1662, 0.3309, 0.6249], ["Si", 0.3313, 0.6667, 0.627], ["Si", 0.335, 0.1681, 0.6237], ["Si", 0.4999, 0.4995, 0.6254], ["Si", 0.6662, 0.8332, 0.6261], ["Si", 0.5002, 0.0029, 0.627], ["Si", 0.6681, 0.3352, 0.6237], ["Si", 0.8348, 0.6653, 0.625], ["Si", 0.8315, 0.1623, 0.6237], ["C", 0.1635, 0.6637, 0.6133], ["C", 0.3341, 0.0003, 0.6112], ["C", 0.1633, 0.1617, 0.6115], ["C", 0.3335, 0.5013, 0.6114], ["C", 0.4986, 0.8333, 0.6127], ["C", 0.5013, 0.335, 0.6102], ["C", 0.6673, 0.667, 0.6119], ["C", 0.8304, 0.9968, 0.6102], ["C", 0.6665, 0.167, 0.611], ["C", 0.8344, 0.4998, 0.611], ["C", 0.9992, 0.8304, 0.6107], ["C", 0.9984, 0.3319, 0.6113], ["Si", 0.1657, 0.6657, 0.5692], ["Si", 0.3335, 0.9997, 0.5684], ["Si", 0.1656, 0.1651, 0.5682], ["Si", 0.3333, 0.5008, 0.5683], ["Si", 0.4995, 0.8333, 0.5688], ["Si", 0.5003, 0.3338, 0.5676], ["Si", 0.6668, 0.6671, 0.5684], ["Si", 0.8327, 0.999, 0.5677], ["Si", 0.666, 0.1663, 0.568], ["Si", 0.8342, 0.5003, 0.5679], ["Si", 0.0002, 0.8328, 0.5681], ["Si", 0.9998, 0.3337, 0.5682], ["C", 0.1667, 0.5, 0.5538], ["C", 0.3333, 0.8333, 0.5538], ["C", 0.1667, 1.0, 0.5538], ["C", 0.3333, 0.3333, 0.5538], ["C", 0.5, 0.6667, 0.5538], ["C", 0.5, 0.1667, 0.5538], ["C", 0.6667, 0.5, 0.5538], ["C", 0.8333, 0.8333, 0.5538], ["C", 0.6667, 1.0, 0.5538], ["C", 0.8333, 0.3333, 0.5538], ["C", 0.0, 0.6667, 0.5538], ["C", 0.0, 0.1667, 0.5538], ["Si", 0.1667, 0.5, 0.5105], ["Si", 0.3333, 0.8333, 0.5105], ["Si", 0.1667, 1.0, 0.5105], ["Si", 0.3333, 0.3333, 0.5105], ["Si", 0.5, 0.6667, 0.5105], ["Si", 0.5, 0.1667, 0.5105], ["Si", 0.6667, 0.5, 0.5105], ["Si", 0.8333, 0.8333, 0.5105], ["Si", 0.6667, 1.0, 0.5105], ["Si", 0.8333, 0.3333, 0.5105], ["Si", 0.0, 0.6667, 0.5105], ["Si", 0.0, 0.1667, 0.5105], ["C", 0.1667, 0.6667, 0.4961], ["C", 0.3333, 0.0, 0.4961], ["C", 0.1667, 0.1667, 0.4961], ["C", 0.3333, 0.5, 0.4961], ["C", 0.5, 0.8333, 0.4961], ["C", 0.5, 0.3333, 0.4961], ["C", 0.6667, 0.6667, 0.4961], ["C", 0.8333, 0.0, 0.4961], ["C", 0.6667, 0.1667, 0.4961], ["C", 0.8333, 0.5, 0.4961], ["C", 0.0, 0.8333, 0.4961], ["C", 0.0, 0.3333, 0.4961], ["Si", 0.1667, 0.6667, 0.4531], ["Si", 0.3333, 0.0, 0.4531], ["Si", 0.1667, 0.1667, 0.4531], ["Si", 0.3333, 0.5, 0.4531], ["Si", 0.5, 0.8333, 0.4531], ["Si", 0.5, 0.3333, 0.4531], ["Si", 0.6667, 0.6667, 0.4531], ["Si", 0.8333, 0.0, 0.4531], ["Si", 0.6667, 0.1667, 0.4531], ["Si", 0.8333, 0.5, 0.4531], ["Si", 0.0, 0.8333, 0.4531], ["Si", 0.0, 0.3333, 0.4531], ["C", 1.0, 0.5, 0.4388], ["C", 0.1667, 0.8333, 0.4388], ["C", 0.0, 0.0, 0.4388], ["C", 0.1667, 0.3333, 0.4388], ["C", 0.3333, 0.6667, 0.4388], ["C", 0.3333, 0.1667, 0.4388], ["C", 0.5, 0.5, 0.4388], ["C", 0.6667, 0.8333, 0.4388], ["C", 0.5, 1.0, 0.4388], ["C", 0.6667, 0.3333, 0.4388], ["C", 0.8333, 0.6667, 0.4388], ["C", 0.8333, 0.1667, 0.4388], ["Si", 1.0, 0.5, 0.3956], ["Si", 0.1667, 0.8333, 0.3956], ["Si", 0.0, 0.0, 0.3956], ["Si", 0.1667, 0.3333, 0.3956], ["Si", 0.3333, 0.6667, 0.3956], ["Si", 0.3333, 0.1667, 0.3956], ["Si", 0.5, 0.5, 0.3956], ["Si", 0.6667, 0.8333, 0.3956], ["Si", 0.5, 1.0, 0.3956], ["Si", 0.6667, 0.3333, 0.3956], ["Si", 0.8333, 0.6667, 0.3956], ["Si", 0.8333, 0.1667, 0.3956], ["C", 0.1667, 0.6667, 0.3812], ["C", 0.3333, 0.0, 0.3812], ["C", 0.1667, 0.1667, 0.3812], ["C", 0.3333, 0.5, 0.3812], ["C", 0.5, 0.8333, 0.3812], ["C", 0.5, 0.3333, 0.3812], ["C", 0.6667, 0.6667, 0.3812], ["C", 0.8333, 0.0, 0.3812], ["C", 0.6667, 0.1667, 0.3812], ["C", 0.8333, 0.5, 0.3812], ["C", 0.0, 0.8333, 0.3812], ["C", 0.0, 0.3333, 0.3812], ["H", 0.1667, 0.6667, 0.3568], ["H", 0.3333, 0.0, 0.3568], ["H", 0.1667, 0.1667, 0.3568], ["H", 0.3333, 0.5, 0.3568], ["H", 0.5, 0.8333, 0.3568], ["H", 0.5, 0.3333, 0.3568], ["H", 0.6667, 0.6667, 0.3568], ["H", 0.8333, 0.0, 0.3568], ["H", 0.6667, 0.1667, 0.3568], ["H", 0.8333, 0.5, 0.3568], ["H", 0.0, 0.8333, 0.3568], ["H", 0.0, 0.3333, 0.3568], ["Si", 0.0027, 0.5021, 0.0017], ["Si", 0.1638, 0.8376, 0.9988], ["Si", 0.9984, 0.9997, 0.9978], ["Si", 0.1615, 0.3293, 0.9997], ["Si", 0.3321, 0.6697, 0.0004], ["Si", 0.3344, 0.1674, 0.9973], ["Si", 0.5022, 0.5001, 0.0091], ["Si", 0.6671, 0.8363, 0.9989], ["Si", 0.4985, 0.9992, 0.9966], ["Si", 0.6735, 0.3353, 0.9993], ["Si", 0.8353, 0.6652, 0.0012], ["Si", 0.8312, 0.1656, 0.0001], ["C", 0.1678, 0.6703, 0.0147], ["C", 0.3346, 0.0021, 0.0133], ["C", 0.1675, 0.1666, 0.0133], ["C", 0.3323, 0.4992, 0.0134], ["C", 0.5006, 0.8344, 0.0134], ["C", 0.5032, 0.3331, 0.0136], ["C", 0.6679, 0.6694, 0.0145], ["C", 0.8326, 0.9998, 0.014], ["C", 0.6647, 0.1659, 0.0135], ["C", 0.8342, 0.4997, 0.0152], ["C", 0.9976, 0.8341, 0.0145], ["C", 0.9992, 0.3327, 0.0148], ["Si", 0.1671, 0.6685, 0.0574], ["Si", 0.3334, 0.0001, 0.0563], ["Si", 0.1659, 0.1653, 0.0566], ["Si", 0.3324, 0.4996, 0.0583], ["Si", 0.5003, 0.8349, 0.0568], ["Si", 0.5004, 0.3319, 0.058], ["Si", 0.6676, 0.6683, 0.0584], ["Si", 0.8332, 0.0, 0.0569], ["Si", 0.666, 0.1661, 0.0568], ["Si", 0.8338, 0.4996, 0.0578], ["Si", 0.0003, 0.834, 0.0571], ["Si", 0.9993, 0.3322, 0.0575], ["C", 0.1667, 0.5, 0.0717], ["C", 0.3333, 0.8333, 0.0717], ["C", 0.1667, 1.0, 0.0717], ["C", 0.3333, 0.3333, 0.0717], ["C", 0.5, 0.6667, 0.0717], ["C", 0.5, 0.1667, 0.0717], ["C", 0.6667, 0.5, 0.0717], ["C", 0.8333, 0.8333, 0.0717], ["C", 0.6667, 1.0, 0.0717], ["C", 0.8333, 0.3333, 0.0717], ["C", 0.0, 0.6667, 0.0717], ["C", 0.0, 0.1667, 0.0717], ["Si", 0.1667, 0.5, 0.1149], ["Si", 0.3333, 0.8333, 0.1149], ["Si", 0.1667, 1.0, 0.1149], ["Si", 0.3333, 0.3333, 0.1149], ["Si", 0.5, 0.6667, 0.1149], ["Si", 0.5, 0.1667, 0.1149], ["Si", 0.6667, 0.5, 0.1149], ["Si", 0.8333, 0.8333, 0.1149], ["Si", 0.6667, 1.0, 0.1149], ["Si", 0.8333, 0.3333, 0.1149], ["Si", 0.0, 0.6667, 0.1149], ["Si", 0.0, 0.1667, 0.1149], ["C", 0.1667, 0.6667, 0.1293], ["C", 0.3333, 0.0, 0.1293], ["C", 0.1667, 0.1667, 0.1293], ["C", 0.3333, 0.5, 0.1293], ["C", 0.5, 0.8333, 0.1293], ["C", 0.5, 0.3333, 0.1293], ["C", 0.6667, 0.6667, 0.1293], ["C", 0.8333, 0.0, 0.1293], ["C", 0.6667, 0.1667, 0.1293], ["C", 0.8333, 0.5, 0.1293], ["C", 0.0, 0.8333, 0.1293], ["C", 0.0, 0.3333, 0.1293], ["Si", 0.1667, 0.6667, 0.1724], ["Si", 0.3333, 0.0, 0.1724], ["Si", 0.1667, 0.1667, 0.1724], ["Si", 0.3333, 0.5, 0.1724], ["Si", 0.5, 0.8333, 0.1724], ["Si", 0.5, 0.3333, 0.1724], ["Si", 0.6667, 0.6667, 0.1724], ["Si", 0.8333, 0.0, 0.1724], ["Si", 0.6667, 0.1667, 0.1724], ["Si", 0.8333, 0.5, 0.1724], ["Si", 0.0, 0.8333, 0.1724], ["Si", 0.0, 0.3333, 0.1724], ["C", 1.0, 0.5, 0.1866], ["C", 0.1667, 0.8333, 0.1866], ["C", 0.0, 0.0, 0.1866], ["C", 0.1667, 0.3333, 0.1866], ["C", 0.3333, 0.6667, 0.1866], ["C", 0.3333, 0.1667, 0.1866], ["C", 0.5, 0.5, 0.1866], ["C", 0.6667, 0.8333, 0.1866], ["C", 0.5, 1.0, 0.1866], ["C", 0.6667, 0.3333, 0.1866], ["C", 0.8333, 0.6667, 0.1866], ["C", 0.8333, 0.1667, 0.1866], ["Si", 1.0, 0.5, 0.2299], ["Si", 0.1667, 0.8333, 0.2299], ["Si", 0.0, 0.0, 0.2299], ["Si", 0.1667, 0.3333, 0.2299], ["Si", 0.3333, 0.6667, 0.2299], ["Si", 0.3333, 0.1667, 0.2299], ["Si", 0.5, 0.5, 0.2299], ["Si", 0.6667, 0.8333, 0.2299], ["Si", 0.5, 1.0, 0.2299], ["Si", 0.6667, 0.3333, 0.2299], ["Si", 0.8333, 0.6667, 0.2299], ["Si", 0.8333, 0.1667, 0.2299], ["C", 0.1667, 0.6667, 0.2443], ["C", 0.3333, 0.0, 0.2443], ["C", 0.1667, 0.1667, 0.2443], ["C", 0.3333, 0.5, 0.2443], ["C", 0.5, 0.8333, 0.2443], ["C", 0.5, 0.3333, 0.2443], ["C", 0.6667, 0.6667, 0.2443], ["C", 0.8333, 0.0, 0.2443], ["C", 0.6667, 0.1667, 0.2443], ["C", 0.8333, 0.5, 0.2443], ["C", 0.0, 0.8333, 0.2443], ["C", 0.0, 0.3333, 0.2443], ["H", 0.1667, 0.6667, 0.2687], ["H", 0.3333, 0.0, 0.2687], ["H", 0.1667, 0.1667, 0.2687], ["H", 0.3333, 0.5, 0.2687], ["H", 0.5, 0.8333, 0.2687], ["H", 0.5, 0.3333, 0.2687], ["H", 0.6667, 0.6667, 0.2687], ["H", 0.8333, 0.0, 0.2687], ["H", 0.6667, 0.1667, 0.2687], ["H", 0.8333, 0.5, 0.2687], ["H", 0.0, 0.8333, 0.2687], ["H", 0.0, 0.3333, 0.2687], ["Hf", 0.6164, 0.94, 0.9242], ["Hf", 0.2757, 0.2711, 0.8677], ["O", 0.6706, 0.3425, 0.6618], ["O", 0.0188, 0.1426, 0.7144], ["Hf", 0.8904, 0.4823, 0.9285], ["O", 0.4946, 0.4988, 0.6627], ["O", 0.7227, 0.6114, 0.7141], ["O", 0.738, 0.4401, 0.8442], ["Hf", 0.3976, 0.043, 0.866], ["Hf", 0.3148, 0.8413, 0.6938], ["Hf", 0.6857, 0.5409, 0.8796], ["O", 0.5946, 0.1335, 0.8434], ["Hf", 0.5358, 0.7858, 0.7533], ["Ca", 0.4553, 0.0581, 0.7586], ["Hf", 0.7983, 0.3174, 0.7538], ["N", 0.9961, 0.0009, 0.9587], ["N", 0.9202, 0.5257, 0.74], ["O", 0.2987, 0.4692, 0.8926], ["Hf", 0.4998, 0.1886, 0.6887], ["O", 0.4698, 0.6114, 0.7242], ["O", 0.791, 0.2047, 0.7161], ["O", 0.6704, 0.8294, 0.9612], ["O", 0.8675, 0.6354, 0.9072], ["N", 0.9438, 0.3376, 0.9048], ["Hf", 0.0468, 0.763, 0.7551], ["O", 0.115, 0.6259, 0.9071], ["N", 0.4716, 0.4088, 0.7865], ["N", 0.6282, 0.666, 0.9072], ["O", 0.9764, 0.4471, 0.8481], ["N", 0.5012, 0.9947, 0.9568], ["O", 0.6828, 0.3391, 0.9613], ["O", 0.6023, 0.0958, 0.9005], ["Hf", 0.8271, 0.7904, 0.9324], ["O", 0.8295, 0.1508, 0.6612], ["O", 0.3429, 0.3283, 0.7226], ["O", 0.853, 0.1537, 0.8484], ["N", 0.5101, 0.0147, 0.6668], ["N", 0.3526, 0.1825, 0.9583], ["O", 0.9908, 0.9013, 0.9011], ["Hf", 0.1734, 0.0092, 0.8145], ["O", 0.2345, 0.9238, 0.7782], ["Hf", 0.5444, 0.4759, 0.7418], ["Hf", 0.0054, 0.1966, 0.8124], ["Hf", 0.147, 0.2609, 0.7453], ["N", 0.9951, 0.3148, 0.7739], ["N", 0.3308, 0.6161, 0.7792], ["O", 0.6922, 0.3668, 0.9025], ["Hf", 0.9984, 0.3033, 0.6885], ["N", 0.1745, 0.8464, 0.6657], ["O", 0.3344, 0.6692, 0.666], ["O", 0.4011, 0.2087, 0.8948], ["Hf", 0.5221, 0.1879, 0.9321], ["O", 0.3017, 0.9539, 0.9083], ["N", 0.5026, 0.9093, 0.7917], ["Hf", 0.2693, 0.782, 0.9341], ["N", 0.236, 0.8787, 0.8411], ["O", 0.657, 0.6827, 0.7681], ["O", 0.7337, 0.8859, 0.7231], ["Hf", 0.4938, 0.6749, 0.8724], ["Hf", 0.7877, 0.2858, 0.8677], ["Ca", 0.1583, 0.0499, 0.6913], ["Hf", 0.8024, 0.4936, 0.6962], ["O", 0.8118, 0.7401, 0.8513], ["N", 0.0741, 0.0806, 0.8467], ["O", 0.3068, 0.6512, 0.847], ["O", 0.6472, 0.8932, 0.8687], ["N", 0.6252, 0.3346, 0.724], ["O", 0.6748, 0.8413, 0.6643], ["Hf", 0.5523, 0.3285, 0.818], ["N", 0.8203, 0.9783, 0.8058], ["N", 0.1668, 0.3335, 0.6634], ["N", 0.1596, 0.8492, 0.9603], ["O", 0.9672, 0.4689, 0.666], ["O", 0.9942, 0.855, 0.7223], ["Hf", 0.7667, 0.7731, 0.8051], ["O", 0.8335, 0.6564, 0.6629], ["O", 0.8313, 0.1638, 0.9629], ["O", 0.1963, 0.7316, 0.7324], ["Hf", 0.8884, 0.9545, 0.8692], ["N", 0.491, 0.4728, 0.8531], ["Hf", 0.39, 0.5154, 0.8114], ["O", 0.564, 0.7214, 0.825], ["Hf", 0.3386, 0.4953, 0.6889], ["O", 0.8288, 0.0067, 0.912], ["O", 0.1585, 0.3356, 0.9623], ["O", 0.6483, 0.2615, 0.7864], ["Hf", 0.1354, 0.498, 0.8769], ["O", 0.965, 0.9639, 0.662], ["Hf", 0.9896, 0.1985, 0.9329], ["Hf", 0.6736, 0.0006, 0.6952], ["O", 0.8212, 0.653, 0.9643], ["O", 0.3516, 0.1863, 0.6611], ["Hf", 0.6482, 0.9764, 0.8263], ["O", 0.4333, 0.7734, 0.9079], ["N", 0.1575, 0.4353, 0.7197], ["O", 0.1321, 0.1461, 0.7846], ["O", 0.0041, 0.5066, 0.965], ["Ca", 0.381, 0.5019, 0.9392], ["Hf", 0.8247, 0.8099, 0.6942], ["Hf", 0.2965, 0.7734, 0.8078], ["O", 0.1463, 0.1902, 0.9075], ["Ca", 0.9792, 0.6581, 0.8365], ["O", 0.3268, 0.6613, 0.9632], ["Hf", 0.1316, 0.5353, 0.7565], ["Hf", 0.1721, 0.0257, 0.9318], ["N", 0.3587, 0.1724, 0.8349], ["O", 0.0897, 0.6439, 0.7922], ["N", 0.5055, 0.9151, 0.7247], ["O", 0.9657, 0.8031, 0.7965], ["O", 0.1965, 0.3646, 0.8343], ["O", 0.3403, 0.0363, 0.7139]]}, "definitions": "The barrier for holes is the channel's valence edge less the insulator's, and that for electrons is the insulator's conduction edge less the channel's. By our own rule, the glass's valence edge passes over one filled level for every 20 anions, which in oxides usually puts it 0.2 to 0.7 eV under the highest, and with nitrogen can put it further. Its conduction edge passes over up to as many empty levels that are spread over fewer than ten atoms.", "run_times": ["r²SCAN and HSE06 on the channel's crystal (8 atoms): 8 s on 16 vCPUs (Intel Xeon).", "melt, quench and vibrations of the glass with PET-MAD, 6 runs (106 atoms): 1,620 to 2,416 s each on 4 vCPUs (AMD EPYC).", "r²SCAN relaxation of the glass in the DFT code, 6 runs (106 atoms): 438 to 1,194 s each on 16 vCPUs (Intel Xeon).", "levels of the glass in the DFT code, once with HSE06 and twice with dielectric-dependent PBE0, 6 runs (106 atoms): 785 to 1,498 s each on 16 vCPUs (Intel Xeon).", "melt and quench of the insulator on the channel with PET-MAD, 10 runs (279 atoms): 1,269 to 1,679 s each on 16 vCPUs (AMD EPYC, Intel Xeon).", "r²SCAN relaxation of the stack in the DFT code, 10 runs (375 atoms): 412 to 892 s each on 16 vCPUs (Intel Xeon)."]}